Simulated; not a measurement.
{"formula": "CaSnSiO5", "space_group": "C2/c", "property": "refractive index and optical absorption", "method": {"name": "r²SCAN by independent particles, moved to HSE06's gap, without excitons, local fields, phonons or spin–orbit coupling", "program": "dft", "known_error": "In our tests on 54 crystals with direct gaps over 1.2 eV, it missed the refractive index measured below the gap by 3% on average, while Abbe numbers were about a quarter too high, and absorption near the edge was often only half the measured."}, "notes": ["The remaining notes are on the crystal's structure and ground state.", "The gap in r²SCAN is typically 20 to 30% too narrow, by our tests."], "values": {"refractive_index_at_long_wavelengths": 1.74, "electronic_permittivity": 3.04, "refractive_index_at_589_nm": 1.76, "refractive_index_at_589_nm_by_polarisation": {"at 3° from a": 1.75, "nearly perpendicular to the ab plane": 1.76, "along b": 1.79}, "birefringence_at_long_wavelengths": 0.04, "birefringence_at_589_nm": 0.04, "abbe_number": 58, "onset_of_direct_absorption_at_1_per_μm_eV": 5.88, "onset_above_band_gap_eV": 0.55, "onset_of_direct_absorption_at_10_per_μm_eV": 6.64, "direct_absorption_at_589_nm_per_μm": 0, "efficiency_of_an_ideal_solar_cell_0.5_μm_thick_by_direct_absorption_percent": 0.0}, "measured": ["Measured: refractive index 1.784 (malayaite, at 589 nm, single value given for biaxial mineral)."], "structure": {"cell": {"a": 6.696, "b": 8.902, "c": 7.172, "beta": 113.48}, "sites": [["Ca", "4e", 0, 0.3369, 0.25], ["Sn", "4a", 0, 0, 0], ["Si", "4e", 0, 0.6812, 0.25], ["O", "4e", 0, 0.0876, 0.25], ["O", "8f", 0.1092, 0.2131, 0.628], ["O", "8f", 0.1752, 0.4333, 0.9124]], "relaxed_in": "r²SCAN", "starting_structure": "a measured one from the Crystallography Open Database"}, "ground_state": {"method": "r²SCAN", "program": "dft", "energy_above_hull_meV_per_atom": 0, "magnetic_order": "none"}, "notes_on_the_results": {"notes": ["Every transition is moved up by 1.11 eV, which makes the least direct gap 5.43 eV, as in HSE06. The band gap in HSE06 is 5.33 eV, and without phonons nothing is absorbed between the two.", "The transition across r²SCAN's least direct gap, at Γ, is forbidden or nearly so: its Kane energy 2|p|²/m is under 0.01 eV. The first transition at that point whose mean Kane energy is 1 eV or more lies 0.36 eV higher.", "Direct absorption that is under 1 per μm, but can still matter in a thick piece, begins at the least direct gap of 5.43 eV.", "Some polarisation reaches 1 per μm at 5.80 eV, and at 6.29 eV all of them do, a spread of 0.49 eV.", "Up to 12 eV, the mean ε₂, smoothed, has a peak of 4.0 at 10.5 eV.", "The onsets share the error of HSE06's gap. In our tests on crystals other than halides to which it gave 4 to 6 eV, HSE06 missed 14 measured band gaps by 0.4 eV on average, nearly always too narrow, and 28 edges of absorption by as much, either way."]}, "run_times": {"this_property": ["HSE06 single point with band energies (16 atoms, 30 k-points, bands at 1 k-point): 50 s on 16 vCPUs (AMD EPYC).", "r²SCAN single point with independent-particle optics, 2 runs (16 atoms, 100 k-points): 9 s (1 k-point for the optics, 37 empty bands) and 2.5 min (55 empty bands) on 4 vCPUs (AMD EPYC).", "Together these used 24 vCPU-minutes."]}}